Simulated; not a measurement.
{"formula": "Sr2ScMg3Sn4", "space_group": "P-4m2", "property": "relaxed structure and formation energy", "method": {"name": "r²SCAN", "program": "dft", "known_error": "On alloys and other crystals with few anions or none in our tests, it missed measured formation enthalpies by 0.05 eV per atom and volumes by 1.5% on average. Its competing phases and elements may have used any of our builds. Put on one zero, their energies agreed within 0.13 meV per atom in nine of ten, but about one magnetic run in fifty ended in another state."}, "notes": ["A learned potential took the relaxation's first steps, and DFT finished it. No distortion of lower symmetry was looked for, except any that an order of spins or orbitals brings, so the crystal may be unstable against one.", "The values with spin–orbit coupling rest on a further run, with no atom moved. All the others leave it out.", "The hull is built from a list of measured and predicted phases of these elements, in the same method. Most of those were relaxed by a learned potential and then loosely by DFT, which in a few left the potential's cell as it was.", "In our tests the cohesive energies of 22 transition metals missed by 0.4 eV per atom on average, and a compound carries its elements' errors in proportion.", "The states at the Fermi level are averaged over about 0.1 eV.", "A label such as Mg1 counts that element's sites, in the structure's order.", "Our list of phases has no other structure of this formula, so none was compared.", "r²SCAN puts grey tin, the reference for Sn, about 0.1 eV per atom too far below white tin, the metal (against the real difference in Mehl et al., arXiv:2010.07168). So a metal's formation energy can be about 0.1 eV too high for each Sn atom, as our fit to measured intermetallics also finds, with a wide scatter. That changes its energy above the hull only where elemental Sn is a competing phase."], "structure": {"cell": {"a": 4.899, "c": 11.867}, "sites": [["Sr", "2g", 0, 0.5, 0.2699], ["Sc", "1a", 0, 0, 0], ["Mg", "1b", 0.5, 0.5, 0], ["Mg", "2g", 0, 0.5, 0.6288], ["Sn", "1c", 0.5, 0.5, 0.5], ["Sn", "1d", 0, 0, 0.5], ["Sn", "2g", 0, 0.5, 0.8637]], "relaxed_in": "r²SCAN", "before_relaxation": {"source": "a calculated one from the Alexandria database", "space_group": "P-4m2", "cell": {"a": 4.84, "c": 12.202}, "sites": [["Sr", "2g", 0, 0.5, 0.2598], ["Sc", "1a", 0, 0, 0], ["Mg", "1b", 0.5, 0.5, 0], ["Mg", "2g", 0, 0.5, 0.634], ["Sn", "1c", 0.5, 0.5, 0.5], ["Sn", "1d", 0, 0, 0.5], ["Sn", "2g", 0, 0.5, 0.8623]]}}, "values": {"formation_energy_eV_per_atom": -0.534, "energy_above_hull_meV_per_atom": 63, "cohesive_energy_eV_per_atom": 3.11, "band_gap_eV": 0.0, "states_at_fermi_level_per_eV_per_atom": 0.3, "unenhanced_sommerfeld_coefficient_mJ_per_K2_per_mol_of_atoms": 0.7, "density_g_per_cm3": 4.48, "volume_Å3_per_atom": 28.48, "magnetic_order": "none", "formation_energy_with_spin_orbit_eV_per_atom": -0.535, "band_gap_with_spin_orbit_eV": 0.0, "states_at_fermi_level_with_spin_orbit_per_eV_per_atom": 0.3, "dimensions_of_bonding": 3, "is_polar": false, "nearest_neighbours_Å": {"Mg–Sn": 2.79, "Sc–Sn": 2.94, "Sr–Mg": 3.67}, "neighbours": {"Sr": "6 Mg (4 at 3.67 and 2 at 4.03 Å), 8 Sn (4 at 3.67 and 4 at 3.81 Å) and 2 Sc at 4.03 Å", "Sc": "4 Sn at 2.94 Å, 4 Mg at 3.46 Å and 4 Sr at 4.03 Å", "Mg1": "4 Sn at 2.94 Å, 4 Sc at 3.46 Å and 4 Sr at 4.03 Å", "Mg2": "5 Sn (1 at 2.79 and 4 at 2.89 Å) and 4 Sr at 3.67 Å", "Sn1 and Sn2": "4 Mg at 2.89 Å, 4 Sn at 3.46 Å and 4 Sr at 3.67 Å [distorted cuboctahedron]", "Sn3": "3 Mg (1 at 2.79 and 2 at 2.94 Å), 2 Sc at 2.94 Å and 4 Sr at 3.81 Å"}, "lowest_mixture_of_other_formulas": [{"formula": "Sr3Mg4Sn4", "space_group": "Immm", "share_of_atoms": 0.55, "formation_energy_eV_per_atom": -0.601, "structure_is_from": "Alexandria"}, {"formula": "SrMg2Sn2", "space_group": "I4/mmm", "share_of_atoms": 0.25, "formation_energy_eV_per_atom": -0.506, "structure_is_from": "OQMD"}, {"formula": "ScSn", "space_group": "I4_1/amd", "share_of_atoms": 0.2, "formation_energy_eV_per_atom": -0.695, "structure_is_by_analogy": true}], "energy_above_that_mixture_meV_per_atom": 63}, "notes_on_the_results": {"notes": ["The formation energy is relative to fcc Sr (ferromagnetic in r²SCAN, unlike the real metal; the moments lower that metal by about 8 meV per Sr atom), hcp Sc (ferromagnetic in r²SCAN, unlike the real metal; the moments lower that metal by about 40 meV per Sc atom), hcp Mg and grey Sn.", "No lower state came from starting with parallel or opposed spins. The relaxation ended with a net 0.09 μB in its cell of 10 atoms, which counts as only a trace, so the final run had no spin."]}, "run_times": {"relaxation_and_ground_state": ["The learned potential PET-MAD, first guess at the structure, which DFT may not use (10 atoms): 12 s on 4 vCPUs (Intel Xeon).", "r²SCAN single point, 8 runs: from 12 s (10 atoms, 128 k-points, light settings) to 31 s (20 atoms, 50 k-points, spin-polarised, light settings) on 4 vCPUs (AMD EPYC), summing to 2.5 min.", "r²SCAN single point, 2 runs (20 atoms, spin-polarised, light settings): 12 s (75 k-points) and 17 s (64 k-points) on 16 vCPUs (AMD EPYC).", "r²SCAN relaxation, 2 runs (10 atoms, 128 k-points, spin-polarised, 5 steps): 24 to 30 s each on 16 vCPUs (AMD EPYC).", "r²SCAN single point with band energies (10 atoms, 192 k-points, bands at 102 k-points): 20 s on 16 vCPUs (AMD EPYC).", "r²SCAN single point with density of states (10 atoms, 72 k-points, 576-point k-mesh for the density of states): 30 s on 4 vCPUs (AMD EPYC).", "r²SCAN+SOC single point with density of states (10 atoms, 72 k-points, 576-point k-mesh for the density of states): 36 s on 16 vCPUs (AMD EPYC).", "Together these used 50 vCPU-minutes."]}}